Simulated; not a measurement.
{"formula": "K3UO4", "space_group": "P2/c", "property": "magnetic ordering temperature, exchange couplings and magnons", "method": {"name": "r²SCAN+U (U = 1 eV on uranium) fit to collinear orders' energies, with a classical Monte Carlo", "program": "The DFT code and UppASD 6.0.2", "known_error": "Our tests had too few crystals with such spins to give its error."}, "notes": ["These values belong to the calculated collinear order, which may well not be the real one, and another order would have others.", "The couplings are from the energies of collinear orders, with the relaxed crystal held. 17 runs were made, in cells of up to 32 atoms. The k-meshes have 16 to 36 points.", "The Curie–Weiss temperature is much rougher than an ordering temperature, and can have the wrong sign where couplings compete.", "With the same couplings, quantum spins S would have mean-field and Curie–Weiss temperatures (S + 1)/S times as large as these classical ones.", "With a U the couplings and magnons may still be too strong. Classical spins order too low, which can hide that in the temperature.", "The remaining notes are on the crystal's structure and ground state.", "The ground state's moments on uranium are the spins alone, without the orbital moments that spin–orbit coupling brings. The real moments on uranium, and their order, may be quite different, or they may vanish.", "In our tests on UO₂, CeO₂ and CeF₃, the gap in r²SCAN+U was about 1 to 3 eV too narrow (against the measured gaps in Chen and Kaltsoyannis, J. Phys. Chem. C 126, 11426, 2022; Lukens et al., Chemical Science, 2023; and Itoh et al., Journal of Luminescence, 2009).", "With spin–orbit coupling a gap in r²SCAN+U is usually too narrow, so it needn't be nearer the real one than the gap without.", "r²SCAN+U can choose the wrong magnetic order, or give one to a crystal that really has none."], "caution": "Some of these results are doubtful; see the notes after them.", "values": {"neel_temperature_K": null}, "structure": {"cell": {"a": 6.566, "b": 7.454, "c": 6.217, "beta": 109.37}, "sites": [["K", "2e", 0, 0.1215, 0.25], ["K", "2e", 0, 0.6229, 0.25], ["K", "2f", 0.5, 0.3855, 0.25], ["U", "2f", 0.5, 0.8807, 0.25], ["O", "4g", 0.2913, 0.3128, 0.5605], ["O", "4g", 0.3185, 0.0898, 0.0052]], "relaxed_in": "r²SCAN+U (U = 1 eV on uranium)", "starting_structure": "a guess, made by putting other elements into another crystal's structure, and relaxing or resizing it with learned potentials"}, "ground_state": {"method": "r²SCAN+U", "program": "dft", "energy_above_hull_meV_per_atom": 0, "magnetic_order": "antiferromagnetic"}, "notes_on_the_results": {"notes": ["Because of the f moments of U, none of the figures below is given as a value.", "They are fitted to E = −Σ J e·e over pairs of unit vectors, so a positive J favours parallel spins. There are 7 couplings, out to 7.5 Å, which take in those of longer bonds. Of the couplings, 4 are too small to tell from none, and taken as none. The fit misses the energies by 0.00 meV per spin, where those energies span 4.1 meV per spin. The spins are U 1.0 μB, by the orders' net moments. Spin–orbit coupling is left out, and the functional describes the f moments of U badly, so what follows may be far from the truth.", "The chief couplings in meV, each with the first atom's number of such neighbours and how their spins lie: U–U −2.02 (2 at 3.58 Å, opposed), +0.01 (2 at 6.47 Å, opposed), −0.01 (2 at 7.39 Å, parallel).", "All of one atom's couplings add up to: U +4.03 meV. In such a sum each counts as positive where it favours this order. In the model, parallel spins lie 4.0 meV per spin above this order, with the structure held.", "Cooled in UppASD, the model ends in another collinear order, 0.02 meV per spin below this order. That gain is 1.2% of the cooled state's energy. In that state the U–U pairs at 6.47 Å that are opposed in this order have a mean cosine of +1.00, and the U–U pairs at 7.39 Å that are parallel in this order have a mean cosine of −1.00.", "In a classical Monte Carlo (UppASD) the cooled state orders at 1.7 K, against 16 K in mean field. That state isn't the collinear order that was calculated. Its couplings of over a twentieth of the strongest join the spins only into chains. The Monte Carlo's figure then rests on what little holds the order together, and on the shape of the sample that was simulated, so it isn't given as a value. Whether and where the real crystal orders would also depend on quantum fluctuations and on the anisotropy, which is left out. The Curie–Weiss temperature is −16 K for these classical spins.", "The remaining notes are on the crystal's structure and ground state.", "Learned potentials relaxed some other structures of this formula and put them higher, and DFT didn't calculate them, so one may still be lower."]}, "run_times": {"this_property": ["r²SCAN+U single point, 2 runs (16 atoms, 36 k-points, spin-polarised): 46 to 87 s each on 4 vCPUs (Intel Xeon).", "r²SCAN+U single point, 15 runs (32 atoms, spin-polarised): from 10 s (16 k-points) to 51 s (24 k-points) on 16 vCPUs, summing to 7.3 min.", "UppASD, classical Heisenberg Monte Carlo temperature scan with the model's ground state (2 spins and 6 couplings per cell, supercells of some thousands of spins): 20 s on 16 vCPUs (AMD EPYC).", "Together these used 2.2 vCPU-hours."]}}